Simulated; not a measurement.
{"series": "Selective deposition: a layer of each inhibitor on hydroxylated rutile SnO₂(110), with 4.7 terminal OH and 4.7 bridging OH per nm²", "what_changes": "the inhibitor", "about": "These values are gathered from the members' own records, and the series may have further members that aren't given here. A pair of members is compared in the methods that have both. The methods disagree on it if two put it in opposite orders, each by more than any stated margin, and it's otherwise too close to tell if one is within that margin. Signs are counted likewise. A percentage is null where the mean size is within the margin. Agreement between methods doesn't show that they're right.", "quantities": [{"quantity": "the energy of adding the first molecule, in eV", "methods_and_checks": ["Plane-wave PAW DFT on slabs in the DFT code, with no zero-point terms. Learned potentials proposed the packings, r²SCAN+rVV10 relaxed them, and any other method is a single point on those. Each energy is that of its own equation, and the full layer is by our own criterion. A lower packing may exist. This method's transition states missed our check against measurements: r²SCAN+rVV10 put 18 of 19, mostly of small molecules on silicon and metals, lower against the gas than experiments do, and was off by 0.38 eV on average (76% of their mean size, or 3.7 decades in a rate at 250 °C), and rev-vdW-DF2 by 0.30 eV (59%). A second check judged r²SCAN+rVV10's mean errors by pass marks that we fixed beforehand. Its measurements are mostly of small molecules, and its desorptions mostly of weakly bound ones, near 200 K. The 55 free-energy barriers to desorption from metals were 22% off, mostly too high, which passes, but is no better than guessing one value for all (rev-vdW-DF2 was 30% off, mostly too low, and misses). Without Au and Ag r²SCAN+rVV10's error is 32%, which would miss. The 31 on bare oxides and graphite were 18% off, which passes (rev-vdW-DF2 was 29% off, and misses). The 20 prefactors of desorption were 1.5 decades off, mostly too high, which only just passes, but is no better than guessing one value for all. The 16 free-energy barriers to a first reaction on metals were 26% off, mostly too low, which misses (rev-vdW-DF2 was 26% off, mostly too low, and misses). The 14 free-energy barriers to a layer's decomposition on metals were 51% off, mostly too high, which misses, and is no better than guessing one value for all (rev-vdW-DF2 was 50% off, and misses). The worst was four times too high, in a perfect layer that left its fragments no free site, and 3 more layers gave no value. The 10 chances that a precursor reacts at a collision were 4.2 decades off, too high in 8, which misses, and is no better than guessing one value for all (rev-vdW-DF2 was 4.0 decades off, too high in 8, and misses). About half of those references are our estimates from the dose that saturates a face, whereas the calculation is for its best site. The 12 chances that H₂ or CH₄ reacts at a collision with a metal were 1.6 decades off, too high in 12, which passes (rev-vdW-DF2 was 1.0 decades off, too high in 10, and passes). The 43 full layers' densities were 27% off, which misses. On metals the outcome was right for 42 of 43 molecules that react on heating, and 18 of 27 that leave whole, which misses. Another 5 of its slowest cases hadn't ended. No rate was checked for a precursor of Mo, Ru or Hf, on a native oxide, or for any precursor on a layer. These are calculated steps on ideal slabs, and no forecast of whether or where a film grows, even where the methods agree. A rule that we built on such steps called 22 of 50 published cases of selective deposition rightly (44%), where always saying “no selectivity” gets 25."], "members": [{"member": "BuSH [butanethiol]", "note": "BuSH + OH* → C₄H₉S* + H₂O, up to 3.1 per nm². Its own record lists a doubt.", "r²SCAN+rVV10": -0.26, "rev-vdW-DF2": -0.27, "optB88-vdW": -0.37, "HSE06-D3(BJ)": -0.49}, {"member": "SiMe₃(NMe₂) [(dimethylamino)trimethylsilane]", "note": "SiMe₃(NMe₂) + H* → SiC₃H₉* + C₂H₇N, up to 2.3 per nm². Its own record lists a doubt.", "r²SCAN+rVV10": -0.8, "rev-vdW-DF2": -0.69, "optB88-vdW": -0.83, "HSE06-D3(BJ)": -0.89, "ωB97M-V": -0.83}], "agreement": {"margin": 0.03, "all methods": {"on_each_member's_sign": {"agree": 2, "disagree": 0}, "on_each_pair's_order": {"agree": 1, "disagree": 0}}, "rev-vdW-DF2 against r²SCAN+rVV10": {"on_each_member's_sign": {"agree": 2, "disagree": 0}, "on_each_pair's_order": {"agree": 1, "disagree": 0}, "mean_difference": 0.05, "mean_absolute_difference_as_percent_of_the_mean_size": 11.3, "mean_absolute_difference_in_changes_between_members_as_percent_of_their_mean_size": 22.2}, "optB88-vdW against r²SCAN+rVV10": {"on_each_member's_sign": {"agree": 2, "disagree": 0}, "on_each_pair's_order": {"agree": 1, "disagree": 0}, "mean_difference": -0.07, "mean_absolute_difference_as_percent_of_the_mean_size": 13.2, "mean_absolute_difference_in_changes_between_members_as_percent_of_their_mean_size": 14.8}, "HSE06-D3(BJ) against r²SCAN+rVV10": {"on_each_member's_sign": {"agree": 2, "disagree": 0}, "on_each_pair's_order": {"agree": 1, "disagree": 0}, "mean_difference": -0.16, "mean_absolute_difference_as_percent_of_the_mean_size": 30.2, "mean_absolute_difference_in_changes_between_members_as_percent_of_their_mean_size": 25.9}}}, {"quantity": "the mean energy of adding a molecule, up to the full layer, in eV", "methods_and_checks": ["Plane-wave PAW DFT on slabs in the DFT code, with no zero-point terms. Learned potentials proposed the packings, r²SCAN+rVV10 relaxed them, and any other method is a single point on those. Each energy is that of its own equation, and the full layer is by our own criterion. A lower packing may exist. This method's transition states missed our check against measurements: r²SCAN+rVV10 put 18 of 19, mostly of small molecules on silicon and metals, lower against the gas than experiments do, and was off by 0.38 eV on average (76% of their mean size, or 3.7 decades in a rate at 250 °C), and rev-vdW-DF2 by 0.30 eV (59%). A second check judged r²SCAN+rVV10's mean errors by pass marks that we fixed beforehand. Its measurements are mostly of small molecules, and its desorptions mostly of weakly bound ones, near 200 K. The 55 free-energy barriers to desorption from metals were 22% off, mostly too high, which passes, but is no better than guessing one value for all (rev-vdW-DF2 was 30% off, mostly too low, and misses). Without Au and Ag r²SCAN+rVV10's error is 32%, which would miss. The 31 on bare oxides and graphite were 18% off, which passes (rev-vdW-DF2 was 29% off, and misses). The 20 prefactors of desorption were 1.5 decades off, mostly too high, which only just passes, but is no better than guessing one value for all. The 16 free-energy barriers to a first reaction on metals were 26% off, mostly too low, which misses (rev-vdW-DF2 was 26% off, mostly too low, and misses). The 14 free-energy barriers to a layer's decomposition on metals were 51% off, mostly too high, which misses, and is no better than guessing one value for all (rev-vdW-DF2 was 50% off, and misses). The worst was four times too high, in a perfect layer that left its fragments no free site, and 3 more layers gave no value. The 10 chances that a precursor reacts at a collision were 4.2 decades off, too high in 8, which misses, and is no better than guessing one value for all (rev-vdW-DF2 was 4.0 decades off, too high in 8, and misses). About half of those references are our estimates from the dose that saturates a face, whereas the calculation is for its best site. The 12 chances that H₂ or CH₄ reacts at a collision with a metal were 1.6 decades off, too high in 12, which passes (rev-vdW-DF2 was 1.0 decades off, too high in 10, and passes). The 43 full layers' densities were 27% off, which misses. On metals the outcome was right for 42 of 43 molecules that react on heating, and 18 of 27 that leave whole, which misses. Another 5 of its slowest cases hadn't ended. No rate was checked for a precursor of Mo, Ru or Hf, on a native oxide, or for any precursor on a layer. These are calculated steps on ideal slabs, and no forecast of whether or where a film grows, even where the methods agree. A rule that we built on such steps called 22 of 50 published cases of selective deposition rightly (44%), where always saying “no selectivity” gets 25."], "members": [{"member": "BuSH [butanethiol]", "note": "BuSH + OH* → C₄H₉S* + H₂O, up to 3.1 per nm². Its own record lists a doubt.", "r²SCAN+rVV10": -0.21, "rev-vdW-DF2": -0.22, "optB88-vdW": -0.35, "HSE06-D3(BJ)": -0.44}, {"member": "SiMe₃(NMe₂) [(dimethylamino)trimethylsilane]", "note": "SiMe₃(NMe₂) + H* → SiC₃H₉* + C₂H₇N, up to 2.3 per nm². Its own record lists a doubt.", "r²SCAN+rVV10": -0.86, "rev-vdW-DF2": -0.76, "optB88-vdW": -0.93, "HSE06-D3(BJ)": -0.95, "ωB97M-V": -0.9}], "agreement": {"margin": 0.03, "all methods": {"on_each_member's_sign": {"agree": 2, "disagree": 0}, "on_each_pair's_order": {"agree": 1, "disagree": 0}}, "rev-vdW-DF2 against r²SCAN+rVV10": {"on_each_member's_sign": {"agree": 2, "disagree": 0}, "on_each_pair's_order": {"agree": 1, "disagree": 0}, "mean_difference": 0.045, "mean_absolute_difference_as_percent_of_the_mean_size": 10.3, "mean_absolute_difference_in_changes_between_members_as_percent_of_their_mean_size": 16.9}, "optB88-vdW against r²SCAN+rVV10": {"on_each_member's_sign": {"agree": 2, "disagree": 0}, "on_each_pair's_order": {"agree": 1, "disagree": 0}, "mean_difference": -0.105, "mean_absolute_difference_as_percent_of_the_mean_size": 19.6, "mean_absolute_difference_in_changes_between_members_as_percent_of_their_mean_size": 10.8}, "HSE06-D3(BJ) against r²SCAN+rVV10": {"on_each_member's_sign": {"agree": 2, "disagree": 0}, "on_each_pair's_order": {"agree": 1, "disagree": 0}, "mean_difference": -0.16, "mean_absolute_difference_as_percent_of_the_mean_size": 29.9, "mean_absolute_difference_in_changes_between_members_as_percent_of_their_mean_size": 21.5}}}]}